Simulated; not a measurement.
{"formula": "Sc3SnN", "space_group": "Cmmm", "property": "relaxed structure and formation energy", "method": {"name": "r²SCAN", "program": "dft", "known_error": "On compounds other than oxides and halides in our tests, it missed measured formation enthalpies by 0.06 eV per atom and volumes by 1.6% on average. Its competing phases and elements may have used any of our builds. Put on one zero, their energies agreed within 0.13 meV per atom in nine of ten, but about one magnetic run in fifty ended in another state."}, "notes": ["A learned potential took the relaxation's first steps, and DFT finished it. No distortion of lower symmetry was looked for, except any that an order of spins or orbitals brings, so the crystal may be unstable against one.", "The values with spin–orbit coupling rest on a further run, with no atom moved. All the others leave it out.", "The hull is built from a list of measured and predicted phases of these elements, in the same method. Most of those were relaxed by a learned potential and then loosely by DFT, which in a few left the potential's cell as it was.", "In our tests the cohesive energies of 22 transition metals missed by 0.4 eV per atom on average, and a compound carries its elements' errors in proportion.", "The states at the Fermi level are averaged over about 0.1 eV.", "A label such as Sc1 counts that element's sites, in the structure's order.", "The formation energy is relative to hcp Sc (ferromagnetic in r²SCAN, unlike the real metal; the moments lower that metal by about 40 meV per Sc atom), grey Sn and N₂ molecules."], "caution": "Some of these results are doubtful; see the notes after them.", "structure": {"cell": {"a": 6.253, "b": 13.197, "c": 4.356}, "sites": [["Sc", "4e", 0.25, 0.25, 0], ["Sc", "4g", 0.2373, 0, 0], ["Sc", "4j", 0, 0.1289, 0.5], ["Sn", "4j", 0, 0.3679, 0.5], ["N", "4i", 0, 0.128, 0]], "relaxed_in": "r²SCAN", "before_relaxation": {"source": "a calculated one from the Alexandria database", "space_group": "Cmmm", "cell": {"a": 6.279, "b": 13.227, "c": 4.377}, "sites": [["Sc", "4e", 0.25, 0.25, 0], ["Sc", "4g", 0.2374, 0, 0], ["Sc", "4j", 0, 0.1289, 0.5], ["Sn", "4j", 0, 0.3686, 0.5], ["N", "4i", 0, 0.1279, 0]]}}, "values": {"formation_energy_eV_per_atom": -1.258, "energy_above_hull_meV_per_atom": 35, "cohesive_energy_eV_per_atom": 5.28, "band_gap_eV": 0.0, "states_at_fermi_level_per_eV_per_atom": 0.48, "unenhanced_sommerfeld_coefficient_mJ_per_K2_per_mol_of_atoms": 1.14, "density_g_per_cm3": 4.94, "volume_Å3_per_atom": 17.97, "magnetic_order": "none", "list_of_orders": [{"order": "parallel spins", "energy_meV_per_magnetic_atom": -2.9}, {"order": "no moments", "energy_meV_per_magnetic_atom": 0}], "formation_energy_with_spin_orbit_eV_per_atom": -1.259, "band_gap_with_spin_orbit_eV": 0.0, "states_at_fermi_level_with_spin_orbit_per_eV_per_atom": 0.48, "dimensions_of_bonding": 3, "is_polar": false, "nearest_neighbours_Å": {"Sc–N": 2.18, "Sc–Sn": 3.1}, "neighbours": {"Sc1": "2 N at 2.24 Å (180° apart), 4 Sn at 3.10 Å and 8 Sc (4 at 3.12, 2 at 3.13 and 2 at 3.30 Å)", "Sc2": "2 N at 2.25 Å (97° apart), 8 Sc at 2.97 to 3.30 Å and 4 Sn at 3.24 Å", "Sc3": "2 N at 2.18 Å (179° apart), 9 Sc (4 at 3.12, 4 at 3.14 and 1 at 3.40 Å) and 3 Sn (2 at 3.13 and 1 at 3.15 Å)", "Sn": "11 Sc at 3.10 to 3.24 Å and 1 Sn at 3.49 Å", "N": "6 Sc (2 at 2.18, 2 at 2.24 and 2 at 2.25 Å) [NSc₆ octahedron, angles 83 to 95°]"}, "lowest_mixture_of_other_formulas": [{"formula": "Sc5Sn3", "space_group": "P6_3/mcm", "share_of_atoms": 0.48, "formation_energy_eV_per_atom": -0.753, "structure_is_from": "the Materials Project"}, {"formula": "Sc6N5", "space_group": "C2/m", "share_of_atoms": 0.44, "formation_energy_eV_per_atom": -2.002, "structure_is_from": "Alexandria"}, {"formula": "Sc3Sn", "space_group": "P6_3/mmc", "share_of_atoms": 0.08, "formation_energy_eV_per_atom": -0.509, "structure_is_from": "the Materials Project"}], "energy_above_that_mixture_meV_per_atom": 25}, "notes_on_the_results": {"notes": ["The crystal lies 35 meV per atom above another structure of this formula, one from OQMD in space group Pm-3m. That structure has a formation energy of −1.293 eV per atom and 17.6 Å³ per atom, and is listed with 5 atoms in its primitive cell. On its own mesh of k-points, that structure's gap is zero in r²SCAN.", "This is the lowest state found from eight collinear starts. The list's distances and energies, per magnetic atom, are from rougher runs with fewer k-points, on the structure relaxed from parallel spins. The differences below zero are too small for those runs to tell, and the lowest had no final run. The atoms that count as magnetic here are 1/3 of the Sc."]}, "run_times": {"relaxation_and_ground_state": ["The learned potential PET-MAD, first guess at the structure, which DFT may not use (10 atoms): 12 s on 4 vCPUs (AMD EPYC).", "r²SCAN single point, 10 runs (10 atoms): from 11 s (200 k-points, light settings) to 54 s (200 k-points, spin-polarised, light settings) on 4 vCPUs (Intel Xeon), summing to 4.0 min.", "r²SCAN single point, 4 runs (20 atoms, spin-polarised, light settings): from 15 s to 31 s (both of those: 96 k-points) on 16 vCPUs (AMD EPYC), summing to 90 s.", "r²SCAN relaxation (10 atoms, 192 k-points, 5 steps): 7 s on 16 vCPUs (Intel Xeon).", "r²SCAN single point with band energies (10 atoms, 280 k-points, bands at 198 k-points): 6 s on 16 vCPUs (AMD EPYC).", "r²SCAN single point with density of states (10 atoms, 175 k-points, 1,400-point k-mesh for the density of states): 7 s on 16 vCPUs (AMD EPYC).", "r²SCAN+SOC single point with density of states (10 atoms, 175 k-points, 1,400-point k-mesh for the density of states): 24 s on 16 vCPUs (AMD EPYC).", "Together these used 53 vCPU-minutes."]}}